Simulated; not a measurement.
{"formula": "AgMg2InSe4", "space_group": "I-42m", "property": "lattice thermal conductivity", "of": {"temperature_K": 600}, "method": {"name": "the phonons' Boltzmann equation with three-phonon, four-phonon and isotope scattering, and wave-like tunnelling between branches, on forces from r²SCAN+rVV10", "program": "The DFT code, phono3py 4.13 and FourPhonon 1.3, with our own scripts for the force constants", "known_error": "In our tests near 300 K, some in PBEsol, crystals that were too anharmonic for this method or had imaginary modes came out at 0.3 to 4 times the measured value."}, "notes": ["The crystal is taken as perfectly ordered, and any mixing of its elements on one kind of site, as in a solid solution, would usually lower the conductivity, and greatly if their masses differ widely.", "Wavevectors q are in the reciprocal axes of the conventional cell.", "The remaining notes are on the crystal's structure and ground state.", "r²SCAN+rVV10 puts Cu's and Ag's filled d levels too high, so such a compound's gap is typically 0.6 to 1.1 eV too narrow, and can close."], "caution": "Some of these results are doubtful; see the notes after them.", "values": {"conductivity_W_per_m_K": null}, "structure": {"cell": {"a": 6.051, "c": 11.708}, "sites": [["Ag", "2a", 0, 0, 0], ["Mg", "4d", 0, 0.5, 0.25], ["In", "2b", 0, 0, 0.5], ["Se", "8i", 0.2457, 0.2457, 0.371]], "relaxed_in": "r²SCAN+rVV10", "starting_structure": "a calculated one from the Alexandria database"}, "ground_state": {"method": "r²SCAN+rVV10", "program": "dft", "energy_above_hull_meV_per_atom": 17, "magnetic_order": "none"}, "notes_on_the_results": {"notes": ["The conductivity isn't settled, since in displacements as large as thermal motion's at 600 K the cubic forces are 32.4% of the harmonic ones, and we trust force constants of the lattice at rest only up to 30%. Its phonons' widths are on average 5.6% of their frequencies. The fitted force constants give no imaginary phonon.", "The solution itself came to 0.91 W/(m K), as a mean over directions. That and the figures below may be far off, and count as no values. In our tests, crystals that were too anharmonic mostly came out at 0.4 to 0.9 times their measured conductivities, but CuI at 4 times. The force constants were fitted to the forces in 140 randomly displaced supercells, with Born charges found by perturbation theory with r²SCAN.", "By direction, the solution came to 0.97 W/(m K) in the plane of a and b, and 0.78 along c.", "The heat capacity is 1.52 MJ/(m³ K). In displacements as large as classical thermal motion's, the cubic forces are 32% of the harmonic ones. The strongest bonds set that figure, which says little of a loosely held atom. Over all the modes, most of which carry little heat, the phonons' widths are on average 5.6% of their frequencies, and would be 2.5% without four-phonon scattering. Four-phonon collisions make 40% of the scattering of those that carry the heat.", "Half of the heat is carried by phonons below 26 cm⁻¹, and nine tenths below 91, in a spectrum that reaches 315 and whose widest gap runs from 226 to 263. Half is carried by free paths of over 13 nm, in modes that hold 0.76% of the heat capacity. Half is carried by phonons that are faster than 1.7 km/s, and half by those that live longer than 6.9 ps. These medians follow whichever modes still carry the heat, so more scattering can raise them.", "By frequency, in steps of 20 cm⁻¹ from zero, the shares of the heat are 39, 24, 7, 13, 8 and 4%, with 4% above 120. By branch, counted from the lowest at each wavevector, the first 6 carry 29, 25, 10, 3, 3 and 4%, and the other 18 together 27%.", "These are the 8 modes with the largest shares of the heat on this mesh of 1,210 wavevectors, each with its number of equivalent wavevectors, its frequency, speed and lifetime, and their joint share: branch 2 at q = (1/11, 0, 0), ×4, 10 cm⁻¹, 2.0 km/s, 110 ps, 6.5%; branch 1 at q = (1/11, 0, 0), ×4, 10 cm⁻¹, 1.9 km/s, 86 ps, 4.7%; branch 1 at q = (1/11, 0, 1/5), ×8, 10 cm⁻¹, 1.3 km/s, 66 ps, 3.2%; branch 2 at q = (1/11, 0, 1/5), ×8, 18 cm⁻¹, 2.1 km/s, 25 ps, 2.9%; branch 3 at q = (1/11, 0, 0), ×4, 19 cm⁻¹, 3.6 km/s, 15 ps, 2.9%; branch 1 at q = (1/11, 1/11, 1/5), ×8, 14 cm⁻¹, 1.4 km/s, 47 ps, 2.3%; branch 3 at q = (0, 0, 1/5), ×2, 21 cm⁻¹, 3.5 km/s, 21 ps, 2.3%; branch 2 at q = (1/11, 1/11, 0), ×4, 17 cm⁻¹, 2.2 km/s, 34 ps, 2.2%. The modes nearest Γ also stand for the longer waves that the mesh misses, so their shares, and those of the lowest frequencies, depend on the mesh. The four-phonon rates are sampled at random, so the lifetime and share of a mode that is scattered mostly that way can be far off.", "It would be 72% higher without four-phonon scattering, the same with one isotope of each element, and the same by relaxation times, which treat every collision as resisting the flow. Tunnelling between modes gives 16% of it, or 0.15 W/(m K), which is left out of the shares of the heat above. Our own correction for the longest sound waves, which phono3py's mesh samples poorly, gives 12% of the conductivity. In grains of 100 nm, whose walls scatter every phonon, it is 0.72 W/(m K), or 79% as much. Of the heat in those grains, tunnelling aside, half is carried below 35 cm⁻¹ and nine tenths below 103, and the lowest three branches carry 53%. With the bulk crystal's tunnelling, the conductivity within such a grain is 0.78 W/(m K) along a, 0.78 along b and 0.60 along c. Tunnelling isn't calculated again for the mean values without four-phonon scattering, with one isotope of each element and in grains, but is held at 0.15 W/(m K).", "By the fitted force constants, the lowest optical mode at Γ is 44 cm⁻¹, moving the atoms mostly perpendicular to c, with 45% of its kinetic energy on Se, 44% on Ag and 11% on Mg; and the lowest mode of the waves that double the cell, at q = (1/2, 1/2, 0), is 31 cm⁻¹, moving the atoms mostly perpendicular to c, with 50% of its kinetic energy on Ag, 32% on Se and 17% on In. Under 40 cm⁻¹ the fit can be off by tens of cm⁻¹, and can hide a weak instability.", "At 600 K its phonons are strongly damped. Heat then also shifts their frequencies, which is left out, and can change the value by a third or more.", "A separate calculation of its harmonic spectrum, by frozen waves, found no imaginary mode at its own wavevectors."]}, "run_times": {"this_property": ["Drawing of randomly displaced supercells: 1 s on 4 vCPUs (AMD EPYC).", "r²SCAN+rVV10 single point, 116 runs: from 8 s (32 atoms, 2×2×2 k-mesh) to 31 s (40 atoms, 12 k-points) on 16 vCPUs (AMD EPYC), summing to 26 min.", "r²SCAN+rVV10 single point, 28 runs (24 atoms): from 17 s (9 k-points) to 28 s (12 k-points) on 4 vCPUs (AMD EPYC), summing to 11 min.", "r²SCAN DFPT permittivity and Born charges with their ground state (8 atoms, 75 k-points, further k-points of its own for the field's response): 56 s on 4 vCPUs (AMD EPYC).", "phono3py and FourPhonon, phonon Boltzmann transport with three-phonon scattering and randomly sampled four-phonon processes, after a fit of force constants to given forces (8 atoms, 1,210 three-phonon q-points): 2.5 min on 16 vCPUs (Intel Xeon).", "Together these used 8.4 vCPU-hours."]}}